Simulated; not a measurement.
{"formula": "Ti2Pt3Cu2", "space_group": "C2/m", "property": "electric field gradients and quadrupole couplings", "method": {"name": "r²SCAN", "program": "dft", "known_error": "These runs use's own PAW data, which differ from the ground state's."}, "notes": ["The gradients are for atoms at rest. Vzz is the tensor's principal value of largest size. A coupling is the size of eQVzz/h, for the isotope's tabulated quadrupole moment Q (Stone, IAEA, INDC(NDS)-0833, 2021). A site's number counts its element's sites in the structure's order.", "Spin–orbit coupling is left out, which can move the gradients at and beside Pt. In our tests it moved some heavy elements' by next to nothing, and Bi's in Bi₂Se₃ by over half."], "caution": "Some of these results are doubtful; see the notes after them.", "values": {"sites": {"Ti": {"Vzz_1e21_V_per_m2": 2.48, "asymmetry": 0.02, "isotope": "49Ti", "quadrupole_coupling_size_MHz": 14.8, "highest_NQR_line_MHz": 3.17}, "Pt1": {"Vzz_1e21_V_per_m2": 14.5, "asymmetry": 0.8, "Vzz_axis": "at 50° to its shortest bond (to Ti)"}, "Pt2": {"Vzz_1e21_V_per_m2": 9.93, "asymmetry": 0.85, "Vzz_axis": "at 51° to its shortest bond (to Ti)"}, "Cu": {"Vzz_1e21_V_per_m2": -2.57, "asymmetry": 0.49, "isotope": "63Cu", "quadrupole_coupling_size_MHz": 13.7, "highest_NQR_line_MHz": 7.11}}}, "structure": {"cell": {"a": 8.294, "b": 4.003, "c": 6.169, "beta": 101.07}, "sites": [["Ti", "4i", 0.2987, 0, 0.8308], ["Pt", "2a", 0, 0, 0], ["Pt", "4i", 0.4037, 0, 0.272], ["Cu", "4i", 0.1317, 0, 0.4328]], "relaxed_in": "r²SCAN", "starting_structure": "a calculated one from the Alexandria database"}, "ground_state": {"method": "r²SCAN", "program": "dft", "energy_above_hull_meV_per_atom": 73, "magnetic_order": "none"}, "notes_on_the_results": {"notes": ["By Löwdin's projections in the DFT code, Pt1's d orbitals hold 8.99 electrons, and dxy + dx²−y² − (dxz + dyz)/2 − dz² is −0.03, with z along the axis of Vzz; Pt2's d orbitals hold 8.98 electrons, and dxy + dx²−y² − (dxz + dyz)/2 − dz² is 0.00, with z along the axis of Vzz. These counts move charge from anions to cations, so they compare only between sites with like neighbours, and to about 0.03 electron. A positive imbalance makes Vzz more positive, but uneven p orbitals, which aren't counted, often outweigh it.", "The gradient at Pt1 and Pt2 is what is left of large parts that cancel.", "At Ti and Cu, a coarser mesh of k-points may change the gradient by up to a quarter, or by 0.04 × 10²¹ V/m² where it is small.", "We haven't compared a gradient at Pt1 and Pt2 with measurement, so the known error doesn't cover it.", "Where the asymmetry is near 1, Vzz's sign and axis say little."]}, "run_times": {"this_property": ["r²SCAN single point with electric field gradients (7 atoms, 4,032 k-points): 1.8 min on 16 vCPUs (Intel Xeon).", "r²SCAN single point with electric field gradients on a coarser k-mesh as a check (7 atoms, 1,920 k-points): 56 s on 4 vCPUs (Intel Xeon).", "r²SCAN single point (7 atoms, 972 k-points): 18 s on 16 vCPUs (AMD EPYC).", "Together these used 37 vCPU-minutes."]}}